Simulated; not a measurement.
{"formula": "BaAc2TiN4", "space_group": "Cmcm", "property": "Bader charges", "method": {"name": "r²SCAN, with Bader's analysis of the density", "program": "our DFT code", "known_error": "In our tests on over 100 crystals, our DFT code's and VASP's mean charges of an element differed by 0.01 e in the median, and by about 0.3 e at most, in perchlorates, where our DFT code's match a calculation with all the electrons."}, "notes": ["Sites are numbered by element in the order of the structure's list, and are given only where an element's atoms differ by 0.05 e or more.", "A Bader charge is not an oxidation state: in a salt it's usually smaller, and in an alloy it also counts how the atoms share the space.", "Our own script averages the atoms' charges, and gives any maximum of the density on a bond between two like atoms of a non-metal or metalloid to those atoms.", "The values leave out spin–orbit coupling.", "The remaining notes are on the crystal's structure and ground state.", "The gap in r²SCAN is typically 20 to 30% too narrow, by our tests.", "With spin–orbit coupling a gap in r²SCAN is usually too narrow, so it needn't be nearer the real one than the gap without."], "values": {"mean_charges_e": {"Ba": 1.41, "Ac": 1.96, "Ti": 1.87, "N": -1.8}, "charges_of_unlike_sites_e": {"N1": -1.9, "N2": -1.81, "N3": -1.74}, "mean_basin_volumes_Å3": {"Ba": 27.6, "Ac": 23.3, "Ti": 9.2, "N": 18.8}}, "structure": {"cell": {"a": 3.765, "b": 13.101, "c": 12.866}, "sites": [["Ba", "4c", 0, 0.1065, 0.25], ["Ac", "8f", 0, 0.3704, 0.0407], ["Ti", "4c", 0, 0.8227, 0.25], ["N", "4a", 0, 0, 0], ["N", "4c", 0, 0.3901, 0.25], ["N", "8f", 0, 0.2613, 0.6325]], "relaxed_in": "r²SCAN", "starting_structure": "a calculated one from the Alexandria database"}, "ground_state": {"method": "r²SCAN", "program": "our DFT code", "energy_above_hull_meV_per_atom": 50, "magnetic_order": "none"}, "run_times": {"this_property": ["Our DFT code, r²SCAN single point with Bader charges (16 atoms, 180 k-points): 69 s on 4 vCPUs (Intel Xeon)."]}}